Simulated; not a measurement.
{"formula": "Ru2GaB", "space_group": "Cmcm", "property": "optical response and colour of a metal", "method": {"name": "r²SCAN", "program": "dft", "known_error": "In our tests on 21 metals, its reflectance near 633 nm missed the measured one by 4 percentage points in the median, but by 19 to 28 in copper, TiN and AuAl₂, and in an earlier test by 38 in VN."}, "notes": ["The spectrum is that of independent particles, without local fields or spin–orbit coupling. The free electrons' damping isn't calculated, but taken as 0.1 eV. The transitions between bands are smeared by 0.1 eV, and their lifetimes, which would smooth peaks and dips, are left out.", "A reflectance is a flat surface's at normal incidence, and the colour is that of its mirror reflection in daylight. They and ε are means over polarisations. The film is free-standing and has that mean ε, and the sunlight is AM1.5G. The sphere is far smaller than the wavelength, and a value for a range is a mean over photon energy.", "The lowest plasmon is taken as the first energy at which ε₁ rises through zero with an ε₂ under 2, or under 5 if that zero is sharp. The strongest peak of energy loss can lie far higher. Over 8 eV ε₁ often grazes zero, so the plasmon can be many eV wide, and another zero could have counted. Its energy hasn't been tested against measurement."], "structure": {"cell": {"a": 2.952, "b": 10.753, "c": 5.954}, "sites": [["Ru", "8f", 0, 0.1426, 0.003], ["Ga", "4c", 0, 0.4938, 0.25], ["B", "4c", 0, 0.7133, 0.25]], "relaxed_in": "r²SCAN", "starting_structure": "a calculated one from the Open Quantum Materials Database"}, "values": {"unscreened_plasma_energy_of_free_electrons_eV": 4.59, "least_unscreened_plasma_energy_over_polarisations_eV": 3.18, "polarisation_of_plasmon_and_onset": "along a", "lowest_plasmon_eV": 22.54, "interband_onset_eV": null, "reflectance_percent": {"450 nm": 52, "550 nm": 50, "633 nm": 53, "650 nm": 52}, "permittivity_at_633_nm": {"ε1": 8.4, "ε2": 26}, "interband_ε2": {"0.5 eV": 22, "0.75 eV": 12, "1 eV": 13, "1.25 eV": 15, "1.5 eV": 18, "2 eV": 25, "3 eV": 15, "5 eV": 11}, "colour_CIELAB": {"L*": 77, "a*": 2, "b*": 0, "C*": 2}, "sunlight_absorbed_by_an_opaque_piece_percent": 48, "daylight_through_a_10_nm_film_percent": 22, "width_of_hyperbolic_range_eV": 0.06, "absorption_of_a_small_sphere_in_water_um2_per_um3": {"400 to 700 nm": 11, "700 to 1350 nm": 5.4}, "mean_interband_ε2_from_800_to_2500_nm": 15}, "ground_state": {"method": "r²SCAN", "program": "dft", "energy_above_hull_meV_per_atom": 0, "magnetic_order": "none"}, "notes_on_the_results": {"notes": ["The free electrons' plasma energy is 4.59 eV (5.5 along a, 3.2 along b and 4.7 along c). The plasmon is given for light polarised along a, where the crystal conducts best. That polarisation's ε₁ first rises through zero at 1.13 eV, but with an ε₂ of 19 that is too damped to count as a plasmon. The lowest zero that is sharp, or has little loss, is the plasmon at 22.54 eV.", "Up to 8 eV, the mean ε₂ of the transitions between bands has a local peak of 26 at 1.9 eV. For light polarised along a, the ε₂ of the transitions between bands is already over 1 at 0.3 eV, the lowest energy that is looked at, so no onset is given. A clear window, in which it stays under 1 just above the plasmon, is looked for only where the plasmon lies under 5 eV.", "At 633 nm, by axis, ε is 5.7 + 29i along a, 6.0 + 37i along b and 13 + 13i along c. Depending on the polarisation, it reflects 57% along a, 61% along b and 42% along c, a contrast of 19 points.", "Between 0.5 and 5 eV, a small sphere of it in water absorbs with its most prominent peak at 1.07 eV, where its cross-section for each volume is 6.7 μm² per μm³ and ε is −1.4 + 8.9i for the polarisation that absorbs most. By 5 eV that cross-section has risen further, to 42. The sphere's plasmon needs ε₁ near −3.5 and a small ε₂.", "From 0.85 eV to 0.91 eV the crystal is hyperbolic: ε₁ is negative for one polarisation and positive for another, and in both larger in size than ε₂. The loss matters least at 0.88 eV, where ε is −11 + 19i along a, 16 + 13i along b and −13 + 11i along c. Its lower end is set by the positive ε₁, and just beyond it ε is 13 + 13i along b. Its upper end is set by the negative ε₁, and just beyond it ε is −10 + 10i along c."]}, "run_times": {"this_property": ["r²SCAN single point with independent-particle optics (8 atoms, 600 k-points, 300-point k-mesh for the optics, 102 bands, k·p interpolation between the k-points): 1.9 min on 4 vCPUs (AMD EPYC)."]}}